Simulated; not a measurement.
{"formula": "K9O2Br3F", "space_group": "P-3m1", "property": "orbital make-up of the electronic states", "method": {"name": "r²SCAN+rVV10, with Löwdin's projections of the states", "program": "our DFT code", "known_error": "In our tests on 61 crystals, our DFT code and VASP agreed within 0.05 eV on a centre and 1 point on a share nine times in ten, but another choice of orbitals often changes a share by 10 to 60% of itself, and typically moves a centre by 0.1 eV, or by 0.3 for an early metal's d and 0.7 for a metal's p."}, "notes": ["Our DFT code projects the states on free atoms' orbitals, made orthogonal by Löwdin's method, and our own script averages over energy, so counts and shares are approximate.", "A shell's centre is the mean energy of the middle 80% of its filled states, over all its element's atoms, and its marks are the means around their 10% and 90% points. Its count includes its share of the bonds, so a formally empty shell has one too.", "What a shell has below the lowest energy that is counted, as in the 2s bands of N, O and F, is left out, so its count can be short.", "Energies are from the Fermi level, and states are counted down to −12 eV, or −17 for K 3p. A shell may have gaps between its marks, so its centre is a mean and needn't be a level. Weight in a distant band can pull a mark far out, and the centre too.", "Densities of states are of both spins, and are converged to about 5%, except beside narrow peaks and in dips. Those at the Fermi level are averaged over about 0.1 eV, so beside a steep edge they take in its tail.", "The empty d shell of K isn't projected on, though those of Ca, Sr and Ba are. So the other atoms' figures take in part of that weight, and can read up to about a fifth higher than they would beside one of those three.", "These states are calculated without spin–orbit coupling, which would split Br 4p."], "caution": "Some of these results are doubtful; see the notes after them.", "values": {"filled_shells": {"K 3p": {"electrons_per_atom": 5.9, "centre_eV": -16.51, "lower_mark_eV": -16.8, "upper_mark_eV": -15.9}, "O 2p": {"electrons_per_atom": 5.4, "centre_eV": -2.82, "lower_mark_eV": -3.0, "upper_mark_eV": -2.6}, "Br 4p": {"electrons_per_atom": 5.7, "centre_eV": -6.13, "lower_mark_eV": -6.3, "upper_mark_eV": -6.0}, "F 2p": {"electrons_per_atom": 5.8, "centre_eV": -7.16, "lower_mark_eV": -7.2, "upper_mark_eV": -7.1}}, "states_at_the_fermi_level_per_eV_per_atom": 0.11, "mean_states_per_eV_per_atom_in_ranges_from_the_fermi_level": {"−1.5 to 0 eV": 0.044, "−0.3 to 0 eV": 0.096, "0 to 0.3 eV": 0.15, "0 to 1.5 eV": 0.3}, "shares_at_the_fermi_level_percent": {"Br 4p": 4, "O 2p": 3, "the rest": 92}, "states_at_the_fermi_level_per_eV_per_atom_of_its_element": {"O 2p": 0.025, "Br 4p": 0.024, "F 2p": 0.007}}, "structure": {"cell": {"a": 7.388, "c": 9.06}, "sites": [["K", "3e", 0.5, 0, 0], ["K", "6i", 0.1704, 0.8296, 0.327], ["O", "2d", "1/3", "2/3", 0.1701], ["Br", "1a", 0, 0, 0], ["Br", "2d", "1/3", "2/3", 0.6604], ["F", "1b", 0, 0, 0.5]], "relaxed_in": "r²SCAN+rVV10", "starting_structure": "a calculated one from the Alexandria database"}, "ground_state": {"method": "r²SCAN+rVV10", "program": "our DFT code", "energy_above_hull_meV_per_atom": 64, "magnetic_order": "none"}, "notes_on_the_results": {"notes": ["Within 1.5 eV of the Fermi level the density of states, per eV and atom and averaged over about 0.1 eV, is highest (0.70) at the upper end of that range. Unaveraged, it is under 0.002, as in a gap or a very light band, from about −2.59 to −1.14 eV.", "The rest of the states lies in shells that aren't named, such as most elements' outer s, or in no orbital, as between the atoms. At the Fermi level it is so large that the named shells are a poor description. Most metals' empty p shells aren't projected on, so their neighbours' counts and shares take in part of that weight.", "The remaining notes are on the crystal's structure and ground state.", "The ground state's Fermi level lies about 1.1 eV above a gap of about 1.4 eV, with 1 electron between them for every 15 atoms."]}, "run_times": {"this_property": ["Our DFT code, r²SCAN+rVV10 single point with density of states (15 atoms, 144 k-points, 968-point k-mesh for the density of states): 52 s on 16 vCPUs (Intel Xeon)."]}}